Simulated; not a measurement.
{"material": "amorphous B₀.₆Al₀.₄O₁.₅ on GaN", "family": "amorphous insulators on GaN and silicon carbide", "design": {"channel": "GaN", "host": "B", "guest": "Al", "share": 0.4, "nitrogen": 0}, "what": "one cell of amorphous B₀.₆Al₀.₄O₁.₅", "formula": "Al20B30O75", "method": "Quenched from the melt with the learned potential PET-MAD, which also gave the vibrations, and relaxed with its cell in r²SCAN (our DFT code). The gap with vibrations is from one snapshot, so its difference from the gap at rest is noisy. A gap is at Γ. It passes over one filled level for every 20 anions, and up to as many empty ones that are spread over fewer than ten atoms. The optical permittivity is from r²SCAN in VASP.", "check_against_measurements": {"summary": "Barriers for holes were compared with 18 photoemission values from three groups, mostly of simple oxides on GaN. A change of insulator within one group's values was 0.63 eV off, against 1.03 eV for predicting no change, but among the metal oxides alone it was hardly better than predicting no change. Barriers for electrons failed the same check (1.6 eV off, no better than no change), and oxynitrides, the interface's own dipole and the other properties are unchecked.", "properties": {"barrier for holes": {"bar": "missed, with an error in a change of 0.63 eV, where 0.5 was allowed and predicting no change gives 1.03", "least_change_taken_as_resolved": "0.65 eV"}}, "failed": {"barrier for electrons": "an error in a change of 1.63 eV, against a bar of 0.50 and 1.60 for predicting no change"}}, "known_limit": "Against 12 measured cases on GaN and SiC, ten of this method's conduction edges were within about 0.8 eV, as often high as low. MgO's was about 3 eV too low, and that of an oxide of Al and Ti 1.5 eV too high. So a change in the barrier for electrons between insulators was no better than predicting none.", "caveats": ["By our own rule, a cell is partly crystallised if its cations' strongest Bragg peak is over half a perfect crystal's. Glassy ones have 0.15 to 0.4 of it, and some lie between.", "The hybrid's gaps of these glasses can miss those of real films by about 2 eV either way. Silica's is 9.9 eV against a measured 8.9 (Afanas'ev and Stesmans, 2000), and MgO's barriers on GaN are 2.3 eV for holes and 0.1 for electrons, against a measured 1.2 and 2.8 (Supardan and colleagues, 2019)."], "quench_ps": 14.4, "partly_crystallised": false, "density_g_cm3": 1.963, "optical_permittivity_zz": 2.083, "gap_ev": {"r2scan": 5.55, "hse06": 6.627, "dielectric_dependent_pbe0": 9.692, "dielectric_dependent_pbe0_with_vibrations": 9.185}, "cations": {"Al": {"anions_around": 4.3, "median_bond_angstrom": 1.788}, "B": {"anions_around": 3.0, "median_bond_angstrom": 1.365}}, "largest_force_left_ev_angstrom": 0.024, "structure_from_learned_potential": {"lattice_angstrom": [[12.004, 0.0, 0.0], [0.0, 12.004, 0.0], [0.0, 0.0, 12.004]], "sites_fractional": [["O", 0.7607, 0.2132, 0.2493], ["O", 0.0017, 0.7813, 0.4776], ["B", 0.5797, 0.2372, 0.8985], ["O", 0.9902, 0.6542, 0.6789], ["B", 0.7482, 0.2309, 0.5847], ["O", 0.1626, 0.7384, 0.3596], ["O", 0.6238, 0.3331, 0.9439], ["Al", 0.7007, 0.6051, 0.5188], ["Al", 0.307, 0.0163, 0.771], ["O", 0.5897, 0.8928, 0.6629], ["O", 0.1853, 0.0447, 0.6791], ["O", 0.7576, 0.5293, 0.4097], ["B", 0.7451, 0.9755, 0.4391], ["Al", 0.0517, 0.6519, 0.4101], ["O", 0.5796, 0.6928, 0.5054], ["Al", 0.0392, 0.3724, 0.3284], ["O", 0.9275, 0.6102, 0.3547], ["B", 0.6972, 0.4194, 0.6614], ["O", 0.0731, 0.5672, 0.9076], ["Al", 0.7591, 0.0938, 0.92], ["O", 0.1134, 0.5883, 0.5388], ["O", 0.8976, 0.594, 0.9855], ["O", 0.6222, 0.135, 0.9091], ["B", 0.924, 0.2218, 0.4679], ["O", 0.4733, 0.7451, 0.8241], ["O", 0.8575, 0.2026, 0.5571], ["Al", 0.7487, 0.8789, 0.9482], ["O", 0.9951, 0.0765, 0.7373], ["O", 0.7721, 0.732, 0.5605], ["O", 0.4235, 0.9738, 0.8659], ["O", 0.0127, 0.2994, 0.4693], ["Al", 0.6471, 0.8129, 0.5626], ["B", 0.6465, 0.4143, 0.8673], ["O", 0.426, 0.449, 0.2625], ["O", 0.2545, 0.3478, 0.878], ["O", 0.7944, 0.7609, 0.0126], ["Al", 0.2961, 0.7413, 0.0693], ["B", 0.2938, 0.4329, 0.9442], ["O", 0.116, 0.4962, 0.3737], ["O", 0.2677, 0.5417, 0.9148], ["B", 0.6736, 0.5091, 0.1338], ["O", 0.1971, 0.2032, 0.0035], ["B", 0.9788, 0.6319, 0.9169], ["B", 0.0396, 0.5652, 0.6341], ["O", 0.1413, 0.9155, 0.303], ["O", 0.0773, 0.9995, 0.5156], ["B", 0.1716, 0.8058, 0.2665], ["O", 0.9822, 0.1526, 0.0632], ["B", 0.0097, 0.7536, 0.7427], ["O", 0.8512, 0.2017, 0.927], ["B", 0.0863, 0.1238, 0.7011], ["O", 0.4589, 0.862, 0.4042], ["Al", 0.4971, 0.8784, 0.7696], ["B", 0.1777, 0.6077, 0.9222], ["O", 0.4823, 0.2562, 0.8375], ["O", 0.7265, 0.3432, 0.581], ["O", 0.1553, 0.0824, 0.1991], ["O", 0.3708, 0.8568, 0.022], ["O", 0.8955, 0.4199, 0.3073], ["O", 0.0182, 0.4585, 0.6561], ["O", 0.6858, 0.3777, 0.7678], ["B", 0.3168, 0.8368, 0.6038], ["B", 0.4695, 0.3594, 0.4921], ["O", 0.829, 0.9408, 0.5027], ["O", 0.3536, 0.7414, 0.5654], ["O", 0.3048, 0.1631, 0.8368], ["Al", 0.1101, 0.8723, 0.4426], ["B", 0.2485, 0.2406, 0.9145], ["O", 0.0087, 0.9385, 0.9228], ["O", 0.9084, 0.1711, 0.3683], ["O", 0.9749, 0.7328, 0.8634], ["B", 0.9019, 0.2319, 0.0229], ["B", 0.8027, 0.1453, 0.325], ["O", 0.3593, 0.8996, 0.6884], ["Al", 0.9493, 0.0051, 0.0458], ["B", 0.524, 0.9451, 0.4383], ["Al", 0.4451, 0.7242, 0.4537], ["O", 0.2396, 0.937, 0.8898], ["O", 0.6127, 0.8544, 0.8995], ["O", 0.1967, 0.786, 0.164], ["O", 0.2245, 0.8897, 0.5489], ["B", 0.5489, 0.7576, 0.9047], ["O", 0.4596, 0.4579, 0.4571], ["O", 0.1998, 0.4045, 0.5322], ["Al", 0.1147, 0.2007, 0.1255], ["B", 0.4111, 0.1855, 0.7903], ["O", 0.1933, 0.7202, 0.9544], ["Al", 0.888, 0.8207, 0.56], ["B", 0.8562, 0.5235, 0.3577], ["O", 0.7931, 0.9742, 0.8332], ["O", 0.4789, 0.2664, 0.5358], ["O", 0.9281, 0.8422, 0.7004], ["B", 0.1555, 0.4913, 0.4811], ["O", 0.3647, 0.6299, 0.1144], ["O", 0.0943, 0.3078, 0.2175], ["O", 0.6921, 0.4259, 0.2014], ["O", 0.3602, 0.4101, 0.0305], ["O", 0.6794, 0.5254, 0.6357], ["O", 0.1095, 0.2288, 0.6792], ["O", 0.8808, 0.3233, 0.0827], ["O", 0.6272, 0.5251, 0.8887], ["Al", 0.5278, 0.1336, 0.5847], ["Al", 0.0841, 0.3419, 0.5986], ["Al", 0.9324, 0.9596, 0.7913], ["O", 0.4933, 0.044, 0.4781], ["B", 0.4281, 0.5133, 0.3519], ["O", 0.5665, 0.5145, 0.0803], ["O", 0.6696, 0.1538, 0.6065], ["O", 0.4074, 0.6212, 0.3623], ["O", 0.0085, 0.949, 0.1639], ["O", 0.6434, 0.9134, 0.4475], ["O", 0.7458, 0.5923, 0.1059], ["O", 0.4283, 0.1185, 0.6992], ["Al", 0.4171, 0.5007, 0.1276], ["Al", 0.8085, 0.3425, 0.2058], ["O", 0.7418, 0.0562, 0.3614], ["O", 0.7995, 0.9963, 0.0323], ["Al", 0.1221, 0.8398, 0.889], ["B", 0.1614, 0.9826, 0.5849], ["B", 0.5838, 0.5754, 0.9803], ["B", 0.8109, 0.6526, 0.0328], ["B", 0.3474, 0.9192, 0.9356], ["B", 0.0991, 0.99, 0.2157], ["O", 0.5649, 0.6837, 0.9889], ["O", 0.1152, 0.805, 0.7479]]}, "structure_after_r2scan": {"lattice_angstrom": [[11.87, -0.023, 0.278], [-0.023, 11.977, -0.234], [0.278, -0.234, 12.29]], "sites_fractional": [["O", 0.7472, 0.2261, 0.2746], ["O", 0.0118, 0.7843, 0.4861], ["B", 0.5778, 0.2396, 0.8977], ["O", 0.9933, 0.6566, 0.6759], ["B", 0.7442, 0.2334, 0.5813], ["O", 0.1691, 0.74, 0.3551], ["O", 0.625, 0.3376, 0.9364], ["Al", 0.704, 0.6076, 0.528], ["Al", 0.3032, 0.0126, 0.7742], ["O", 0.5887, 0.8951, 0.6665], ["O", 0.1888, 0.0458, 0.6802], ["O", 0.7582, 0.5315, 0.416], ["B", 0.7503, 0.9771, 0.4433], ["Al", 0.0613, 0.6528, 0.4163], ["O", 0.5817, 0.6913, 0.5136], ["Al", 0.0416, 0.3721, 0.3294], ["O", 0.9346, 0.6115, 0.3688], ["B", 0.6984, 0.4224, 0.6599], ["O", 0.0757, 0.5659, 0.8868], ["Al", 0.7549, 0.0966, 0.9271], ["O", 0.1226, 0.5889, 0.5367], ["O", 0.8951, 0.594, 0.9659], ["O", 0.6184, 0.1379, 0.9131], ["B", 0.9251, 0.2266, 0.4656], ["O", 0.471, 0.7411, 0.8238], ["O", 0.8577, 0.209, 0.5554], ["Al", 0.7437, 0.8813, 0.9448], ["O", 0.9973, 0.0829, 0.743], ["O", 0.7754, 0.7374, 0.5648], ["O", 0.4182, 0.9715, 0.8661], ["O", 0.0163, 0.302, 0.466], ["Al", 0.6482, 0.8153, 0.5645], ["B", 0.6529, 0.4164, 0.8628], ["O", 0.4251, 0.4477, 0.2495], ["O", 0.246, 0.344, 0.8901], ["O", 0.7946, 0.765, 0.0007], ["Al", 0.2884, 0.7394, 0.0643], ["B", 0.2935, 0.4322, 0.947], ["O", 0.1233, 0.4941, 0.3738], ["O", 0.2697, 0.5401, 0.9171], ["B", 0.6771, 0.5186, 0.13], ["O", 0.1975, 0.1959, 0.0111], ["B", 0.9808, 0.6317, 0.9009], ["B", 0.0453, 0.5667, 0.6304], ["O", 0.1187, 0.9084, 0.2992], ["O", 0.0908, 0.0065, 0.5157], ["B", 0.1604, 0.8008, 0.2618], ["O", 0.9775, 0.1479, 0.0709], ["B", 0.0151, 0.7581, 0.7359], ["O", 0.8515, 0.201, 0.9406], ["B", 0.0888, 0.127, 0.6985], ["O", 0.4654, 0.8522, 0.4119], ["Al", 0.4939, 0.8739, 0.7713], ["B", 0.1784, 0.6055, 0.9141], ["O", 0.481, 0.2547, 0.8399], ["O", 0.7172, 0.3447, 0.5756], ["O", 0.1441, 0.0716, 0.1985], ["O", 0.3583, 0.8594, 0.0197], ["O", 0.8983, 0.4224, 0.3126], ["O", 0.023, 0.4602, 0.6504], ["O", 0.6917, 0.3788, 0.7625], ["B", 0.3153, 0.8324, 0.6057], ["B", 0.4685, 0.3466, 0.4852], ["O", 0.8354, 0.9447, 0.5024], ["O", 0.3497, 0.734, 0.5668], ["O", 0.3017, 0.1606, 0.8412], ["Al", 0.118, 0.8758, 0.4418], ["B", 0.2451, 0.2365, 0.9231], ["O", 0.0031, 0.9403, 0.9213], ["O", 0.9072, 0.1779, 0.3665], ["O", 0.9816, 0.7363, 0.8579], ["B", 0.8993, 0.2288, 0.0358], ["B", 0.7971, 0.153, 0.3351], ["O", 0.3562, 0.8932, 0.6916], ["Al", 0.9404, 0.0018, 0.047], ["B", 0.5278, 0.9393, 0.4435], ["Al", 0.4492, 0.716, 0.4591], ["O", 0.2321, 0.9364, 0.8908], ["O", 0.6098, 0.8527, 0.8964], ["O", 0.1809, 0.7784, 0.1593], ["O", 0.2328, 0.8908, 0.5467], ["B", 0.5457, 0.7554, 0.9015], ["O", 0.4693, 0.4357, 0.435], ["O", 0.2075, 0.4037, 0.5235], ["Al", 0.1117, 0.1915, 0.1306], ["B", 0.4101, 0.1827, 0.7938], ["O", 0.1901, 0.7186, 0.9491], ["Al", 0.8916, 0.828, 0.5636], ["B", 0.8609, 0.5258, 0.3668], ["O", 0.7917, 0.978, 0.8366], ["O", 0.4697, 0.2626, 0.5418], ["O", 0.9337, 0.8476, 0.7007], ["B", 0.1635, 0.4899, 0.4765], ["O", 0.36, 0.6343, 0.114], ["O", 0.0984, 0.3026, 0.2205], ["O", 0.6951, 0.4438, 0.2022], ["O", 0.3648, 0.4139, 0.0252], ["O", 0.6853, 0.5301, 0.6416], ["O", 0.1115, 0.2286, 0.666], ["O", 0.8766, 0.3191, 0.0996], ["O", 0.639, 0.5282, 0.8889], ["Al", 0.5243, 0.1322, 0.5858], ["Al", 0.0891, 0.3415, 0.5909], ["Al", 0.9341, 0.9656, 0.7947], ["O", 0.4932, 0.0396, 0.4812], ["B", 0.4341, 0.5022, 0.3439], ["O", 0.5707, 0.5201, 0.0775], ["O", 0.667, 0.154, 0.603], ["O", 0.4158, 0.6092, 0.3701], ["O", 0.9936, 0.9419, 0.1595], ["O", 0.6491, 0.9115, 0.4528], ["O", 0.7483, 0.6017, 0.0974], ["O", 0.4283, 0.1147, 0.7029], ["Al", 0.4162, 0.5063, 0.1232], ["Al", 0.8011, 0.349, 0.22], ["O", 0.7434, 0.0584, 0.3701], ["O", 0.7893, 0.998, 0.0329], ["Al", 0.1166, 0.8351, 0.885], ["B", 0.1708, 0.9859, 0.5841], ["B", 0.5882, 0.5781, 0.9792], ["B", 0.811, 0.6572, 0.0194], ["B", 0.3384, 0.9194, 0.9354], ["B", 0.0826, 0.9812, 0.2131], ["O", 0.5588, 0.6848, 0.9843], ["O", 0.1222, 0.8077, 0.7428]]}, "run_times": ["r²SCAN and HSE06 on the channel's crystal in our DFT code (4 atoms): 11 s on 16 vCPUs (Intel Xeon).", "melt, quench and vibrations of the glass with PET-MAD, 6 runs (125 atoms): 2,730 to 4,845 s each on 4 vCPUs (AMD EPYC).", "r²SCAN relaxation of the glass in our DFT code, 6 runs (125 atoms): 120 to 436 s each on 16 vCPUs (AMD EPYC, Intel Xeon).", "levels of the glass in our DFT code, once with HSE06 and twice with dielectric-dependent PBE0, 6 runs (125 atoms): 251 to 324 s each on 16 vCPUs (AMD EPYC, Intel Xeon).", "melt and quench of the insulator on the channel with PET-MAD, 10 runs (312 atoms): 1,306 to 6,150 s each on 16 vCPUs (AMD EPYC, Intel Xeon).", "r²SCAN relaxation of the stack in our DFT code, 10 runs (402 atoms): 336 to 803 s each on 16 vCPUs (AMD EPYC, Intel Xeon)."]}